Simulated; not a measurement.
{"formula": "SrAl2O4", "space_group": "P2_1", "property": "Pockels effect", "method": {"name": "r²SCAN perturbation theory for χ⁽²⁾, the Raman tensors, the Born charges and the vibrations at Γ, in a clamped cell at 0 K and at low optical frequency", "program": "The DFT code for χ⁽²⁾, the Raman tensors and the refractive indices, 0.2.0 for the vibrations, the Born charges and the clamped permittivity, and 0.2.0 for the crystal's structure, with our own scripts for combining those by Veithen, Gonze and Ghosez's formula", "known_error": "In our tests on ten bulk crystals with gaps over 1.5 eV in r²SCAN, a main entry was typically 16% from the measured one and 0.6 to 1.3 times it, but three or four times off against films of AlN and GaN, and other entries were rougher."}, "notes": ["r is in Voigt's notation, with x along a, y along b and z normal to both. Symmetry gives the entries that aren't listed, and all change sign in the inverted crystal.", "Each largest value is over all polarisations of the light and directions of the field. The field's sense, which isn't given, is the one that makes r positive, and its parts' signs follow that.", "A field E changes the refractive index n by −n³rE/2.", "The electrons' and the ions' parts are given for the six largest entries only.", "The remaining notes are on the crystal's structure and ground state.", "The gap in r²SCAN is typically 20 to 30% too narrow, by our tests."], "structure": {"cell": {"a": 5.163, "b": 8.809, "c": 8.446, "beta": 93.5}, "sites": [["Sr", "2a", 0.1991, 0, 0.0302], ["Sr", "2a", 0.2515, 0.993, 0.4898], ["Al", "2a", 0.2001, 0.3229, 0.3199], ["Al", "2a", 0.2224, 0.3247, 0.7081], ["Al", "2a", 0.2711, 0.6547, 0.2001], ["Al", "2a", 0.2882, 0.6619, 0.8099], ["O", "2a", 0.0626, 0.1983, 0.8284], ["O", "2a", 0.0977, 0.8275, 0.7941], ["O", "2a", 0.1015, 0.5092, 0.7323], ["O", "2a", 0.1182, 0.275, 0.513], ["O", "2a", 0.344, 0.5027, 0.3283], ["O", "2a", 0.3537, 0.6064, 0.0082], ["O", "2a", 0.4085, 0.1769, 0.2686], ["O", "2a", 0.4367, 0.8218, 0.264]], "relaxed_in": "r²SCAN", "starting_structure": "a measured one from the Crystallography Open Database"}, "values": {"largest_r_pm_per_V": 1.02, "largest_n3r_pm_per_V": 4.68, "largest_n3r_over_the_permittivity_along_the_field_pm_per_V": 0.54, "of_the_largest_r": {"light_polarised": "at θ = 68° from z and φ = 110° from x", "field": "at θ = 83° from z and φ = 76° from x", "electrons_part_pm_per_V": 0.01, "ions_part_pm_per_V": 1.0, "clamped_permittivity_along_the_field": 8.66, "vibrations_that_give_most": [{"frequency_cm-1": 107, "part_pm_per_V": 0.42, "kinetic_energy": "65% on Sr, 25% on O and 10% on Al"}, {"frequency_cm-1": 76, "part_pm_per_V": 0.25, "kinetic_energy": "49% on Sr, 37% on O and 14% on Al"}, {"frequency_cm-1": 165, "part_pm_per_V": 0.19, "kinetic_energy": "39% on O, 37% on Sr and 24% on Al"}]}, "of_the_largest_n3r_over_the_permittivity": {"light_polarised": "at θ = 65° from z and φ = 114° from x", "field": "at θ = 76° from z and φ = 69° from x", "refractive_index": 1.663, "r_pm_per_V": 1.0, "electrons_part_pm_per_V": 0.04, "ions_part_pm_per_V": 0.97, "clamped_permittivity_along_the_field": 8.48, "vibrations_that_give_most": [{"frequency_cm-1": 107, "part_pm_per_V": 0.36, "kinetic_energy": "65% on Sr, 25% on O and 10% on Al"}, {"frequency_cm-1": 76, "part_pm_per_V": 0.23, "kinetic_energy": "49% on Sr, 37% on O and 14% on Al"}]}, "r_pm_per_V": {"r22": 1.01, "r32": 0.62, "r52": -0.38, "r12": 0.37, "r61": -0.32, "r43": 0.16, "r41": 0.1, "r63": -0.03}, "electrons_parts_pm_per_V": {"r22": -0.02, "r32": 0.13, "r52": -0.02, "r12": -0.02, "r61": -0.02, "r43": 0.13}, "ions_parts_pm_per_V": {"r22": 1.03, "r32": 0.49, "r52": -0.37, "r12": 0.39, "r61": -0.3, "r43": 0.03}, "refractive_indices_for_light_polarised": {"at θ = 20° from z and φ = 180° from x": 1.658, "along b": 1.665, "at θ = 70° from z and φ = 0° from x": 1.669}}, "measured": ["Measured: refractive index 1.649 (at 589 nm, least principal value).", "Measured: refractive index 1.663 (at 589 nm, greatest principal value)."], "ground_state": {"method": "r²SCAN", "program": "dft", "energy_above_hull_meV_per_atom": 0, "magnetic_order": "none"}, "notes_on_the_results": {"notes": ["The electrons' response keeps r²SCAN's own gap, which is about 4.9 eV on its k-mesh, though a mesh can miss the band edges. The cell is clamped, as above its acoustic resonances, so the part that a piezoelectric strain adds is left out.", "The product n³r is largest for about the same light and field as r.", "The structure was relaxed with older ones. The vibrations and the Born charges have the older ones too."]}, "run_times": {"this_property": ["r²SCAN DFPT Γ-point phonons, permittivity and Born charges with their ground state (28 atoms, 24 k-points, 96-point k-mesh for the field's response in a reduced basis): 17 min on 16 vCPUs (Intel Xeon Platinum 8375C).", "r²SCAN DFPT Raman tensors and χ⁽²⁾ with their ground state (28 atoms, 12 k-points, further k-points of its own for the field's response): 4.9 min on 16 vCPUs (Intel Xeon).", "Together these used 6.0 vCPU-hours."]}}